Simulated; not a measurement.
{"formula": "NiV5S8", "space_group": "F-43m", "property": "magnetic moments under pressure", "method": {"name": "r²SCAN, from cells of slightly less and more volume with the shape and atoms relaxed, at 0 K", "program": "dft", "known_error": "In our tests of r²SCAN on three strongly magnetic metals, the net moment's fall with pressure was within 12% of the measured one in two of them, but three times too small in YFe₂, and in 29 crystals whose d ln m/d ln V was 1 or more, another meta-GGA found no magnetic order in half, and typically differed by a factor of two in the rest."}, "notes": ["r²SCAN can give V, Cr or Mn moments that are too large, or that the real metal lacks, and may then make it far too soft. In one test, on ten metals in which a third or more of the atoms were of those elements and had at least 1 μB, three bulk moduli were 24 to 43% below the measured ones, and the rest within 18%.", "The remaining notes are on the crystal's structure and ground state.", "Without a U, r²SCAN can turn an insulating sulfide or selenide with moments into a metal, as r²SCAN did GaV₄S₈ in our tests, though most such metals had no gap in HSE06 either.", "r²SCAN can give a metal moments that are too large, or that the real one lacks, and can choose the wrong order.", "r²SCAN's large moments on V made several metals' volumes over 5% too large in our tests."], "caution": "Some of these results are doubtful; see the notes after them.", "values": {"log_moment_slope_with_log_volume": 1.12, "hydrostatic_bulk_modulus_GPa": 93.0}, "structure": {"cell": {"a": 9.912}, "sites": [["Ni", "4a", 0, 0, 0], ["V", "4c", 0.25, 0.25, 0.25], ["V", "16e", 0.6362, 0.6362, 0.6362], ["S", "16e", 0.3848, 0.3848, 0.3848], ["S", "16e", 0.8742, 0.8742, 0.8742]], "relaxed_in": "r²SCAN", "starting_structure": "a calculated one from the Alexandria database"}, "ground_state": {"method": "r²SCAN", "program": "dft", "energy_above_hull_meV_per_atom": 75, "magnetic_order": "ferrimagnetic"}, "notes_on_the_results": {"notes": ["With 2% less and more volume (steps of 0.02 in ln V), and the shape and atoms relaxed, in the same magnetic order, the pressure changes by +1.97 and −1.75 GPa, which is a bulk modulus of 93.0 GPa.", "The integral of the spin density's size, which is 0.89 μB per atom, changes by −2.19% when squeezed and by +2.28% when stretched, so d ln m/d ln V is 1.12. The net moment doesn't change.", "Its elastic constants didn't settle whether the structure is mechanically stable, and these results are for it with its symmetry kept."]}, "run_times": {"this_property": ["r²SCAN relaxation in a fixed cell, 3 runs (14 atoms, 7×7×7 k-mesh, spin-polarised): from 12 s (4 steps) to 36 s (2 steps) on 16 vCPUs, summing to 66 s."]}}